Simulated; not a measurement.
{"title": "The residual resistivity of IrAl (CsCl type) with N between the sites (begun at the place that a learned potential chose), 2.8 for each 100 of all its sites", "composition, at.%": {"Ir": 48.6, "Al": 48.6, "N": 2.8}, "the perfect crystal": "IrAl (CsCl type), Pm-3m (221)", "series": ["The residual resistivity of IrAl (CsCl type) with N between the sites (begun at the place that a learned potential chose)", "The residual resistivity of IrAl (CsCl type) with defects, about 3 for each 100 of all the crystal's sites", "The residual resistivity of conductors with N between the sites, about 3 for each 100 of all the crystal's sites"], "method": "The Kubo–Greenwood formula, summed by our own script on the levels and velocities of plane-wave PAW DFT in VASP 6.6.1, in r²SCAN, PBEsol and LDA, all on structures that PBEsol relaxed at 520 eV on 2×2×2 k-points. Each method has one self-consistent run on each cell, on 8 other inequivalent k-points, at 400 eV, with a Gaussian smearing of 0.1 eV and the PBE PAW datasets N, Al and Ir. The runs have no spin, and no moments were tried. A periodic cell conducts perfectly by itself, so each one's conductivity, as a mean over directions, was summed with an added scattering rate η of 0.1 to 0.5 eV (a Lorentzian's half width), and fitted to 1/(ρ + aη) + cη. The result is the cells' mean ρ, and the extrapolation is our own. The atoms are at rest, so it leaves out phonons, as well as grain boundaries, surfaces, spin–orbit coupling and localisation beyond the cell.", "structures found by": "Three supercells of different shapes each had 106 Ir and 106 Al sites. In each, 6 N atoms were put at random, but at least 2.45 Å apart, on images of one place. That place is the lowest that the learned potential PET-MAD found for a lone one, by relaxing it from 4 holes and points between neighbours. Each cell was shaken and relaxed on PET-MAD, and PBEsol then relaxed its atoms and its cell. The disorder is frozen in, and wasn't annealed. We didn't calculate whether the crystal would hold so much, or would hold it in this form, so a real film may instead have other defects, clusters or a second phase.", "our tests": "We compared about 680 of our results with about 3 defects for each 100 sites, in PBEsol, with the dilute limit by another method and program, which they needn't match exactly. In hosts with ample carriers, about 530 defects with no spin gave a median of 0.99 times that limit, with four fifths between 0.78 and 1.22 times, and all between 0.3 and 2.5. Another 70 weak scatterers, whose limit is under 5 µΩ·cm, gave 0.8 to 2.3 times, and 34 that were run with spin 0.2 to 1.9. In semimetals and other hosts with few carriers, 46 gave 0.1 to 3.3 times. That leaves out the cases that we call unresolved and ten whose guests lay in another place, and no larger amount was compared. The functionals share these errors, so their spread is no bound on them.", "lab check": "This method narrowly passed its lab check on crystals. r²SCAN (or PBEsol, for three with moments) was off by a factor of 1.32 on average, where our limit for passing is 1.35, against the measured residual resistivities of 21 crystals with 2 to 26% of vacancies or solutes. It gave 0.6 to 1.3 times the measured value, but 3.5 times for one nitride whose perfect crystal is unstable. It put in the right order all ten pairs that differ only in amount, and whose measured values differ by over 20%. None had interstitials or exchanged atoms, and none was of NiAl, TiN, Ru, Mo, Rh or Ir.", "doubts": ["Spin–orbit coupling, which these values lack, raised the resistivity of a lone defect of their sort by 18% in our other runs.", "Some of these results are doubtful; see the notes after them."], "results": {"r²SCAN": {"the residual resistivity, in µΩ·cm": 65.5, "the same from each cell alone, µΩ·cm": [54.9, 64.7, 76.9], "the same from η of 0.2 to 0.6 eV, µΩ·cm": 87.6, "the same for the perfect crystal, which should give zero, µΩ·cm": 1.2, "states at the Fermi level, per eV and atom": 0.16, "the perfect crystal's states there": 0.18}, "PBEsol": {"the residual resistivity, in µΩ·cm": 73.3, "the same from each cell alone, µΩ·cm": [74.3, 68.4, 77.0], "the same from η of 0.2 to 0.6 eV, µΩ·cm": 94.0, "the same for the perfect crystal, which should give zero, µΩ·cm": 1.9, "states at the Fermi level, per eV and atom": 0.19, "the perfect crystal's states there": 0.19}, "LDA": {"the residual resistivity, in µΩ·cm": 73.4, "the same from each cell alone, µΩ·cm": [76.7, 68.0, 75.6], "the same from η of 0.2 to 0.6 eV, µΩ·cm": 92.8, "the same for the perfect crystal, which should give zero, µΩ·cm": 2.2, "states at the Fermi level, per eV and atom": 0.19, "the perfect crystal's states there": 0.19}}, "the methods' range, as % of their mean": 11, "the resistivity over the number of defects for each 100 of all the sites, µΩ·cm": {"r²SCAN": 23, "PBEsol": 26, "LDA": 26}, "cells with as many guests that began elsewhere (each has its own random arrangements)": {"begun at the place that a DFT search chose": {"r²SCAN": {"their mean energy over these cells', eV for each guest": -0.04, "the residual resistivity, in µΩ·cm": 60.6}, "PBEsol": {"their mean energy over these cells', eV for each guest": -0.03, "the residual resistivity, in µΩ·cm": 60.4}, "LDA": {"their mean energy over these cells', eV for each guest": -0.03, "the residual resistivity, in µΩ·cm": 59.7}}}, "the relaxed cells, in PBEsol": {"density, g/cm³": 13.4, "the perfect crystal's density, g/cm³": 13.6, "swelling over the perfect crystal with as many sites, % by volume (unsure by 0.5 points or more)": 2.2, "a guest's mean number of host atoms within 1.25 times its distance from the second nearest": {"Al": 2.9, "Ir": 2.0}, "the largest principal strain of any cell against the perfect crystal, at equal volumes, % (unsure by up to 2 points)": 1.3, "rms move of the atoms from their sites, Å": 0.13, "shortest and typical distance from an atom of the first element to the nearest of the second, Å": {"N–N": [2.49, 3.85], "N–Al": [1.83, 1.86], "N–Ir": [1.97, 1.99], "Al–Al": [2.78, 2.94], "Al–Ir": [2.38, 2.54], "Ir–Ir": [2.71, 2.96]}}, "the first cell": {"vectors, Å": [[0.0, -11.891, 6.027], [3.056, -5.943, -12.049], [15.262, 2.97, 3.008]], "atoms, Å": [["N", 13.7, -2.86, 2.61], ["N", 4.58, -9.05, -3.42], ["N", 9.26, 0.13, 1.5], ["N", 3.55, -14.87, -4.53], ["N", 13.71, -9.21, 6.27], ["N", 7.63, -2.94, -6.42], ["Al", 4.57, -10.4, -7.52], ["Al", 4.62, -16.39, -4.51], ["Al", 4.61, -13.35, -4.51], ["Al", 4.51, -13.34, -1.51], ["Al", 4.53, -10.5, -4.59], ["Al", 4.58, -10.36, -1.64], ["Al", 4.6, -10.39, 1.45], ["Al", 4.62, -10.41, 4.51], ["Al", 4.56, -7.48, -7.5], ["Al", 4.58, -7.5, -4.51], ["Al", 4.62, -7.46, -1.55], ["Al", 4.61, -7.44, 1.46], ["Al", 4.6, -7.44, 4.51], ["Al", 4.5, -4.53, -7.48], ["Al", 4.49, -4.53, -4.44], ["Al", 4.61, -4.47, -1.51], ["Al", 4.6, -4.45, 1.51], ["Al", 7.63, -10.41, -7.52], ["Al", 4.5, -13.35, 1.53], ["Al", 4.61, -1.47, -1.5], ["Al", 4.59, -1.45, 1.53], ["Al", 7.64, -16.32, -4.48], ["Al", 7.63, -13.46, -4.49], ["Al", 7.66, -13.38, -1.57], ["Al", 7.69, -10.47, -4.52], ["Al", 7.72, -10.48, -1.47], ["Al", 7.63, -10.44, 1.42], ["Al", 7.55, -10.39, 4.4], ["Al", 7.63, -7.41, -7.49], ["Al", 7.69, -7.41, -4.53], ["Al", 7.72, -7.41, -1.48], ["Al", 7.61, -7.43, 1.47], ["Al", 7.58, -7.45, 4.5], ["Al", 10.7, -13.43, -4.53], ["Al", 7.63, -4.47, -7.54], ["Al", 7.61, -4.43, -4.57], ["Al", 7.62, -4.44, -1.53], ["Al", 7.6, -4.42, 1.5], ["Al", 10.64, -10.41, -7.52], ["Al", 7.61, -13.44, 1.37], ["Al", 7.56, -1.55, -1.64], ["Al", 7.63, -1.44, 1.51], ["Al", 10.61, -7.46, -7.42], ["Al", 7.7, 1.43, 1.5], ["Al", 10.77, -13.37, -1.51], ["Al", 10.69, -10.42, -4.5], ["Al", 10.72, -10.42, -1.51], ["Al", 10.69, -10.42, 1.48], ["Al", 10.59, -10.43, 4.39], ["Al", 10.71, -7.43, -4.46], ["Al", 10.71, -7.43, -1.49], ["Al", 10.67, -7.43, 1.5], ["Al", 10.56, -7.41, 4.46], ["Al", 13.64, -13.39, -4.51], ["Al", 10.71, -4.45, -7.44], ["Al", 10.78, -4.48, -4.43], ["Al", 10.66, -4.44, -1.49], ["Al", 10.56, -4.44, 1.5], ["Al", 10.56, -4.48, 4.55], ["Al", 10.8, -1.45, -4.48], ["Al", 10.67, -1.51, -1.59], ["Al", 10.53, -1.39, 1.49], ["Al", 13.68, -7.43, -7.39], ["Al", 10.61, 1.47, 1.54], ["Al", 13.79, -13.37, -1.49], ["Al", 13.74, -10.42, -4.52], ["Al", 13.77, -10.44, -1.51], ["Al", 13.73, -10.39, 1.54], ["Al", 13.71, -10.36, 4.66], ["Al", 13.75, -7.45, -4.48], ["Al", 13.72, -7.44, -1.47], ["Al", 13.69, -7.42, 1.54], ["Al", 13.68, -7.41, 4.48], ["Al", 13.67, -7.57, 7.39], ["Al", 13.79, -4.45, -7.45], ["Al", 13.78, -4.47, -4.49], ["Al", 13.7, -4.43, -1.43], ["Al", 13.67, -4.42, 1.52], ["Al", 13.7, -4.44, 4.47], ["Al", 16.74, -10.41, -4.65], ["Al", 13.77, -1.47, -4.49], ["Al", 13.72, -1.48, -1.42], ["Al", 13.69, -1.39, 1.44], ["Al", 13.74, -1.54, 4.41], ["Al", 13.72, 1.39, 1.6], ["Al", 16.82, -4.45, -7.56], ["Al", 16.84, -13.38, -1.53], ["Al", 16.83, -10.48, -1.52], ["Al", 16.7, -10.39, 1.6], ["Al", 1.58, -13.39, 1.52], ["Al", 16.79, -7.46, -4.55], ["Al", 16.71, -7.49, -1.53], ["Al", 1.41, -10.44, -1.46], ["Al", 1.58, -10.35, 1.45], ["Al", 1.61, -10.37, 4.49], ["Al", 16.78, -4.49, -4.51], ["Al", 16.7, -4.47, -1.49], ["Al", 1.5, -7.44, -1.47], ["Al", 1.6, -7.47, 1.52], ["Al", 4.58, -13.38, -7.59], ["Al", 16.72, -1.53, -4.4], ["Al", 1.51, -4.48, -4.46], ["Al", 1.61, -4.44, -1.49], ["Al", 1.63, -4.42, 1.55], ["Al", 1.6, -1.48, -1.46], ["Al", 4.57, -7.41, -10.53], ["Ir", 0.01, -5.93, 2.98], ["Ir", 0.04, -11.87, 5.99], ["Ir", 2.92, -14.9, -6.41], ["Ir", 2.9, -14.89, -2.66], ["Ir", 3.01, -11.93, -6.06], ["Ir", 2.95, -11.91, -2.98], ["Ir", 3.04, -11.86, -0.01], ["Ir", 3.17, -11.86, 3.01], ["Ir", 3.07, -8.93, -9.06], ["Ir", 2.96, -8.95, -6.03], ["Ir", 2.66, -8.96, -2.96], ["Ir", 3.09, -8.92, -0.06], ["Ir", 3.12, -8.9, 2.97], ["Ir", 3.02, -5.95, -8.98], ["Ir", 3.01, -6.01, -5.97], ["Ir", 3.05, -6.01, -2.98], ["Ir", 3.18, -5.95, 0.0], ["Ir", 3.08, -5.94, 3.03], ["Ir", 2.92, -3.01, -5.9], ["Ir", 3.09, -2.97, -2.95], ["Ir", 3.11, -2.95, 0.03], ["Ir", 3.08, 0.02, 0.02], ["Ir", 6.17, -14.86, -6.1], ["Ir", 6.03, -14.89, -2.94], ["Ir", 6.11, -11.91, -6.02], ["Ir", 6.14, -11.91, -3.0], ["Ir", 6.06, -11.91, -0.04], ["Ir", 6.11, -11.9, 2.94], ["Ir", 6.11, -8.9, -9.03], ["Ir", 6.18, -8.94, -6.02], ["Ir", 6.51, -8.95, -2.95], ["Ir", 6.14, -8.92, -0.05], ["Ir", 6.1, -8.91, 2.95], ["Ir", 6.1, -8.94, 6.01], ["Ir", 6.08, -5.94, -8.99], ["Ir", 6.06, -5.96, -5.99], ["Ir", 6.14, -5.98, -3.01], ["Ir", 6.14, -5.94, -0.01], ["Ir", 6.09, -5.95, 3.01], ["Ir", 5.7, -3.0, -5.93], ["Ir", 6.09, -2.99, -3.05], ["Ir", 6.1, -2.96, 0.0], ["Ir", 6.05, -2.96, 3.03], ["Ir", 6.11, 0.0, -0.01], ["Ir", 9.28, -14.9, -3.02], ["Ir", 9.15, -11.92, -6.02], ["Ir", 9.2, -11.94, -3.03], ["Ir", 9.23, -11.93, -0.05], ["Ir", 9.12, -11.92, 2.83], ["Ir", 9.17, -8.94, -5.99], ["Ir", 9.29, -8.93, -2.99], ["Ir", 9.19, -8.92, -0.01], ["Ir", 9.11, -8.92, 2.93], ["Ir", 9.0, -8.95, 5.93], ["Ir", 9.16, -5.94, -8.99], ["Ir", 9.17, -5.92, -5.96], ["Ir", 9.18, -5.93, -3.0], ["Ir", 9.14, -5.94, 0.0], ["Ir", 9.08, -5.95, 3.0], ["Ir", 9.55, -2.96, -5.92], ["Ir", 9.16, -2.99, -3.06], ["Ir", 9.09, -2.94, -0.04], ["Ir", 8.98, -2.94, 3.06], ["Ir", 9.03, -0.05, -0.45], ["Ir", 12.24, -14.88, -2.94], ["Ir", 12.15, -11.89, -6.02], ["Ir", 12.22, -11.89, -3.02], ["Ir", 12.26, -11.87, 0.0], ["Ir", 12.23, -11.87, 3.02], ["Ir", 12.18, -8.94, -5.96], ["Ir", 12.26, -8.93, -2.99], ["Ir", 12.21, -8.92, 0.01], ["Ir", 12.17, -8.92, 3.02], ["Ir", 11.77, -8.92, 5.96], ["Ir", 12.14, -5.97, -8.59], ["Ir", 12.24, -5.96, -5.84], ["Ir", 12.23, -5.94, -2.93], ["Ir", 12.15, -5.93, 0.04], ["Ir", 12.11, -5.91, 3.02], ["Ir", 12.13, -5.98, 5.98], ["Ir", 12.36, -2.96, -5.97], ["Ir", 12.26, -2.96, -2.98], ["Ir", 12.08, -2.96, 0.02], ["Ir", 11.77, -2.94, 3.07], ["Ir", 12.08, -0.01, -0.05], ["Ir", 12.14, -0.01, 3.07], ["Ir", 15.22, -14.86, -3.01], ["Ir", 15.26, -11.92, -3.05], ["Ir", 15.26, -11.9, 0.02], ["Ir", 15.19, -11.89, 3.09], ["Ir", 15.24, -8.92, -6.05], ["Ir", 15.26, -8.95, -3.02], ["Ir", 15.21, -8.95, 0.01], ["Ir", 15.22, -8.92, 3.07], ["Ir", 15.65, -8.89, 5.99], ["Ir", 15.3, -5.96, -6.01], ["Ir", 15.23, -5.96, -3.0], ["Ir", 15.12, -5.94, 0.03], ["Ir", 15.23, -5.92, 2.99], ["Ir", 15.25, -5.96, 5.88], ["Ir", 15.32, -2.98, -5.99], ["Ir", 15.22, -2.99, -2.97], ["Ir", 15.3, -2.97, 0.03], ["Ir", 15.63, -2.95, 3.09], ["Ir", 15.35, 0.0, 0.04], ["Ir", 15.34, -0.02, 3.02]]}, "notes_on_the_results": {"doubts": ["In r²SCAN, PBEsol and LDA a higher range of η moves the value by over 20%."]}, "run_times": ["relaxations with the learned potential PET-MAD, and not DFT, 5 runs (55 to 218 atoms): 29 to 218 s each on 4 vCPUs (AMD EPYC).", "PBEsol relaxation, in VASP, 5 runs (212 to 218 atoms): 1,059 to 7,434 s each on 32 vCPUs (AMD EPYC, Intel Xeon).", "r²SCAN single point with optical matrix elements, in VASP, 6 runs (212 to 218 atoms): 1,613 to 3,499 s each on 32 vCPUs (AMD EPYC, Intel Xeon).", "PBEsol single point with optical matrix elements, in VASP, 6 runs (212 to 218 atoms): 1,468 to 1,948 s each on 32 vCPUs (AMD EPYC, Intel Xeon).", "LDA single point with optical matrix elements, in VASP, 6 runs (212 to 218 atoms): 1,101 to 3,014 s each on 32 vCPUs (AMD EPYC)."]}